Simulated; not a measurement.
{"formula": "TiTaPt2", "space_group": "P4/mmm", "property": "relaxed structure and formation energy", "method": {"name": "r²SCAN", "program": "dft", "known_error": "On alloys and other crystals with few anions or none in our tests, it missed measured formation enthalpies by 0.05 eV per atom and volumes by 1.5% on average. Its competing phases and elements may have used any of our builds. Put on one zero, their energies agreed within 0.13 meV per atom in nine of ten, but about one magnetic run in fifty ended in another state."}, "notes": ["A learned potential took the relaxation's first steps, and DFT finished it. No distortion of lower symmetry was looked for, except any that an order of spins or orbitals brings, so the crystal may be unstable against one.", "The values with spin–orbit coupling rest on a further run, with no atom moved and the spins started along c. All the others leave it out.", "The hull is built from a list of measured and predicted phases of these elements, in the same method. Most of those were relaxed by a learned potential and then loosely by DFT, which in a few left the potential's cell as it was.", "In our tests the cohesive energies of 22 transition metals missed by 0.4 eV per atom on average, and a compound carries its elements' errors in proportion.", "The states at the Fermi level are averaged over about 0.1 eV.", "The formation energy is relative to ω-Ti (lower in r²SCAN than its usual form), bcc Ta and fcc Pt.", "Our list of phases has no other structure of this formula, so none was compared.", "r²SCAN can give a metal moments that are too large, or that the real one lacks, and can choose the wrong order."], "caution": "Some of these results are doubtful; see the notes after them.", "values": {"formation_energy_eV_per_atom": -0.836, "energy_above_hull_meV_per_atom": 12, "cohesive_energy_eV_per_atom": 6.84, "band_gap_eV": 0.0, "states_at_fermi_level_per_eV_per_atom": 0.55, "unenhanced_sommerfeld_coefficient_mJ_per_K2_per_mol_of_atoms": 1.3, "density_g_per_cm3": 16.31, "volume_Å3_per_atom": 15.75, "magnetic_order": "ferromagnetic", "kind_of_order_is_decided_in_this_method": false, "net_moment_μB_per_formula_unit": 0.7, "formation_energy_with_spin_orbit_eV_per_atom": -0.831, "band_gap_with_spin_orbit_eV": 0.0, "states_at_fermi_level_with_spin_orbit_per_eV_per_atom": 0.55, "dimensions_of_bonding": 3, "is_polar": false, "nearest_neighbours_Å": {"Ti–Pt": 2.79, "Ta–Ta": 2.81}, "neighbours": {"Ti": "8 Pt at 2.79 Å and 4 Ti at 2.81 Å [cuboctahedron]", "Ta": "4 Ta at 2.81 Å and 8 Pt at 2.84 Å [cuboctahedron]", "Pt": "4 Ti at 2.79 Å, 4 Pt at 2.81 Å and 4 Ta at 2.84 Å [cuboctahedron]"}, "lowest_mixture_of_other_formulas": [{"formula": "TaPt", "space_group": "P4/mmm", "share_of_atoms": 0.5, "formation_energy_eV_per_atom": -0.69, "structure_is_by_analogy": true}, {"formula": "TiPt", "space_group": "P2_1/m", "share_of_atoms": 0.5, "formation_energy_eV_per_atom": -1.005, "structure_is_by_analogy": true}], "energy_above_that_mixture_meV_per_atom": 12}, "structure": {"cell": {"a": 2.807, "c": 8}, "sites": [["Ti", "1a", 0, 0, 0], ["Ta", "1b", 0, 0, 0.5], ["Pt", "2h", 0.5, 0.5, 0.2457]], "relaxed_in": "r²SCAN", "before_relaxation": {"source": "a calculated one from the Alexandria database", "space_group": "P4/mmm", "cell": {"a": 2.823, "c": 8.038}, "sites": [["Ti", "1a", 0, 0, 0], ["Ta", "1b", 0, 0, 0.5], ["Pt", "2h", 0.5, 0.5, 0.2457]]}}, "notes_on_the_results": {"notes": ["The magnetic order is undecided, since the lowest states are too close to rank with confidence."]}, "run_times": {"relaxation_and_ground_state": ["The learned potential PET-MAD, first guess at the structure, which DFT may not use (4 atoms): 11 s on 4 vCPUs (AMD EPYC).", "r²SCAN single point, 12 runs: from 6 s (4 atoms, 486 k-points, light settings) to 25 s (8 atoms, 400 k-points, spin-polarised, light settings) on 4 vCPUs (AMD EPYC), summing to 2.3 min.", "r²SCAN single point, 5 runs (spin-polarised): from 16 s (16 atoms, 192 k-points, light settings) to 63 s (16 atoms, 864 k-points) on 16 vCPUs (AMD EPYC), summing to 2.3 min.", "r²SCAN relaxation (4 atoms, 588 k-points, spin-polarised, 5 steps): 18 s on 4 vCPUs (AMD EPYC).", "r²SCAN relaxation, 5 runs (spin-polarised): from 16 s (4 atoms, 3,380 k-points, 4 steps) to 1.8 min (16 atoms, 864 k-points, 5 steps) on 16 vCPUs (AMD EPYC), summing to 4.2 min.", "r²SCAN single point, 2 runs (8 atoms, spin-polarised, light settings): 43 s (243 k-points) and 46 s (294 k-points) on 4 vCPUs (AMD EPYC).", "r²SCAN single point with band energies (4 atoms, 3,456 k-points, bands at 313 k-points, spin-polarised): 13 s on 16 vCPUs (AMD EPYC).", "r²SCAN single point with density of states (4 atoms, 2,000 k-points, spin-polarised): 19 s on 4 vCPUs (AMD EPYC).", "r²SCAN+SOC single point with density of states (4 atoms, 2,000 k-points): 17 s on 16 vCPUs (AMD EPYC).", "Together these used 2.2 vCPU-hours."]}}